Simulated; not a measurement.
{"formula": "ScMgZr2O", "space_group": "P4/mmm", "property": "relaxed structure and formation energy", "method": {"name": "r²SCAN", "program": "dft", "known_error": "On compounds other than oxides and halides in our tests, it missed measured formation enthalpies by 0.06 eV per atom and volumes by 1.6% on average. Its competing phases and elements may have used any of our builds. Put on one zero, their energies agreed within 0.13 meV per atom in nine of ten, but about one magnetic run in fifty ended in another state."}, "notes": ["A learned potential took the relaxation's first steps, and DFT finished it. No distortion of lower symmetry was looked for, except any that an order of spins or orbitals brings, so the crystal may be unstable against one.", "The hull is built from a list of measured and predicted phases of these elements, in the same method. Most of those were relaxed by a learned potential and then loosely by DFT, which in a few left the potential's cell as it was.", "In our tests the cohesive energies of 22 transition metals missed by 0.4 eV per atom on average, and a compound carries its elements' errors in proportion.", "The states at the Fermi level are averaged over about 0.1 eV.", "The formation energy is relative to hcp Sc (ferromagnetic in r²SCAN, unlike the real metal; the moments lower that metal by about 40 meV per Sc atom), hcp Mg, ω-Zr (lower in r²SCAN than its usual form) and O₂ molecules.", "Our list of phases has no other structure of this formula, so none was compared."], "values": {"formation_energy_eV_per_atom": -1.185, "energy_above_hull_meV_per_atom": 120, "cohesive_energy_eV_per_atom": 5.18, "band_gap_eV": 0.0, "states_at_fermi_level_per_eV_per_atom": 0.55, "unenhanced_sommerfeld_coefficient_mJ_per_K2_per_mol_of_atoms": 1.3, "density_g_per_cm3": 4.93, "volume_Å3_per_atom": 18.04, "magnetic_order": "none", "dimensions_of_bonding": 3, "is_polar": false, "nearest_neighbours_Å": {"Sc–O": 2.19, "Zr–O": 2.27, "Mg–Zr": 3.15}, "neighbours": {"Sc": "2 O at 2.19 Å (180° apart), 8 Zr at 3.15 Å and 4 Mg at 3.21 Å", "Mg": "8 Zr at 3.15 Å and 4 Sc at 3.21 Å [cuboctahedron]", "Zr": "2 O at 2.27 Å (180° apart), 4 Sc at 3.15 Å, 4 Mg at 3.15 Å and 4 Zr at 3.21 Å", "O": "2 Sc at 2.19 Å and 4 Zr at 2.27 Å [OSc₂Zr₄ octahedron]"}, "lowest_mixture_of_other_formulas": [{"formula": "Sc2O3", "space_group": "Ia-3", "share_of_atoms": 0.333, "formation_energy_eV_per_atom": -3.857, "structure_is_from": "the Materials Project"}, {"formula": "ScZr8", "space_group": "P6/mmm", "share_of_atoms": 0.267, "formation_energy_eV_per_atom": -0.02, "structure_is_by_analogy": true}, {"formula": "MgZr", "space_group": "P4/nmm", "share_of_atoms": 0.252, "formation_energy_eV_per_atom": -0.023, "structure_is_from": "OQMD"}, {"formula": "ScMg2Zr", "space_group": "P4mm", "share_of_atoms": 0.148, "formation_energy_eV_per_atom": -0.057, "structure_is_from": "Alexandria"}], "energy_above_that_mixture_meV_per_atom": 120}, "structure": {"cell": {"a": 4.541, "c": 4.374}, "sites": [["Sc", "1a", 0, 0, 0], ["Mg", "1c", 0.5, 0.5, 0], ["Zr", "2e", 0, 0.5, 0.5], ["O", "1b", 0, 0, 0.5]], "relaxed_in": "r²SCAN", "before_relaxation": {"source": "a calculated one from the Alexandria database", "space_group": "P4/mmm", "cell": {"a": 4.557, "c": 4.41}, "sites": [["Sc", "1a", 0, 0, 0], ["Mg", "1c", 0.5, 0.5, 0], ["Zr", "2e", 0, 0.5, 0.5], ["O", "1b", 0, 0, 0.5]]}}, "notes_on_the_results": {"notes": ["No lower state came from starting with parallel or opposed spins. The first, coarse run had moments, which died in the relaxation."]}, "run_times": {"relaxation_and_ground_state": ["The learned potential PET-MAD, first guess at the structure, which DFT may not use (5 atoms): 10 s on 4 vCPUs (AMD EPYC).", "r²SCAN single point, 13 runs: from 5 s (5 atoms, 360 k-points, light settings) to 20 s (10 atoms, 180 k-points, spin-polarised, light settings) on 4 vCPUs (AMD EPYC), summing to 2.2 min.", "r²SCAN relaxation, 2 runs (5 atoms, 384 k-points, spin-polarised, 5 steps): 16 to 19 s each on 4 vCPUs (AMD EPYC).", "r²SCAN single point with band energies (5 atoms, 490 k-points, bands at 229 k-points): 9 s on 4 vCPUs (AMD EPYC).", "Together these used 12 vCPU-minutes."]}}